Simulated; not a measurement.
{"formula": "CaPtZn11", "space_group": "C2/m", "property": "relaxed structure and formation energy", "method": {"name": "r²SCAN", "program": "dft", "known_error": "On alloys and other crystals with few anions or none in our tests, it missed measured formation enthalpies by 0.05 eV per atom and volumes by 1.5% on average. Its competing phases and elements may have used any of our builds. Put on one zero, their energies agreed within 0.13 meV per atom in nine of ten, but about one magnetic run in fifty ended in another state."}, "notes": ["A learned potential took the relaxation's first steps, and DFT finished it. No distortion of lower symmetry was looked for, except any that an order of spins or orbitals brings, so the crystal may be unstable against one.", "The values with spin–orbit coupling rest on a further run, with no atom moved. All the others leave it out.", "The hull is built from a list of measured and predicted phases of these elements, in the same method. Most of those were relaxed by a learned potential and then loosely by DFT, which in a few left the potential's cell as it was.", "In our tests the cohesive energies of 22 transition metals missed by 0.4 eV per atom on average, and a compound carries its elements' errors in proportion.", "The states at the Fermi level are averaged over about 0.1 eV.", "A label such as Zn1 counts that element's sites, in the structure's order.", "The formation energy is relative to fcc Ca, fcc Pt and hcp Zn.", "Our list of phases has no other structure of this formula, so none was compared."], "structure": {"cell": {"a": 5.131, "b": 12.642, "c": 6.673, "beta": 111.61}, "sites": [["Ca", "2a", 0, 0, 0], ["Pt", "2c", 0, 0, 0.5], ["Zn", "2d", 0, 0.5, 0.5], ["Zn", "4e", 0.25, 0.25, 0], ["Zn", "8j", 0.1077, 0.3882, 0.2182], ["Zn", "8j", 0.1654, 0.1762, 0.3557]], "relaxed_in": "r²SCAN", "before_relaxation": {"source": "a calculated one from the Alexandria database", "space_group": "C2/m", "cell": {"a": 5.275, "b": 12.834, "c": 6.675, "beta": 111.33}, "sites": [["Ca", "2a", 0, 0, 0], ["Pt", "2c", 0, 0, 0.5], ["Zn", "2d", 0, 0.5, 0.5], ["Zn", "4e", 0.25, 0.25, 0], ["Zn", "8j", 0.1069, 0.3892, 0.2163], ["Zn", "8j", 0.1622, 0.176, 0.3554]]}}, "values": {"formation_energy_eV_per_atom": -0.263, "energy_above_hull_meV_per_atom": 39, "cohesive_energy_eV_per_atom": 2.11, "band_gap_eV": 0.0, "states_at_fermi_level_per_eV_per_atom": 0.3, "unenhanced_sommerfeld_coefficient_mJ_per_K2_per_mol_of_atoms": 0.71, "density_g_per_cm3": 7.88, "volume_Å3_per_atom": 15.48, "magnetic_order": "none", "formation_energy_with_spin_orbit_eV_per_atom": -0.259, "band_gap_with_spin_orbit_eV": 0.0, "states_at_fermi_level_with_spin_orbit_per_eV_per_atom": 0.3, "dimensions_of_bonding": 3, "is_polar": false, "nearest_neighbours_Å": {"Zn–Zn": 2.55, "Pt–Zn": 2.57, "Ca–Zn": 3.14}, "neighbours": {"Ca": "18 Zn at 3.14 to 3.41 Å and 2 Pt at 3.34 Å", "Pt": "10 Zn (2 at 2.57, 4 at 2.61 and 4 at 2.69 Å) and 2 Ca at 3.34 Å [icosahedron]", "Zn1": "2 Pt at 2.57 Å, 8 Zn (4 at 2.57 and 4 at 2.76 Å) and 2 Ca at 3.38 Å [icosahedron]", "Zn2": "10 Zn at 2.55 to 2.73 Å and 2 Ca at 3.41 Å [icosahedron]", "Zn3": "9 Zn at 2.55 to 2.86 Å, 1 Pt at 2.61 Å and 2 Ca at 3.21 and 3.24 Å [distorted icosahedron]", "Zn4": "12 Zn at 2.59 to 3.26 Å, 1 Pt at 2.69 Å and 1 Ca at 3.14 Å"}, "lowest_mixture_of_other_formulas": [{"formula": "Ca4Zn51", "space_group": "R-3", "share_of_atoms": 0.717, "formation_energy_eV_per_atom": -0.196, "structure_is_from": "the Materials Project"}, {"formula": "CaPt2Zn4", "space_group": "P4_2/mnm", "share_of_atoms": 0.173, "formation_energy_eV_per_atom": -0.65, "structure_is_from": "Alexandria"}, {"formula": "PtZn3", "space_group": "I4/mmm", "share_of_atoms": 0.11, "formation_energy_eV_per_atom": -0.441, "structure_is_from": "the Materials Project"}], "energy_above_that_mixture_meV_per_atom": 39}, "notes_on_the_results": {"notes": ["The relaxed crystal is itself among the listed phases, one from Alexandria.", "No lower state came from starting with parallel spins."]}, "run_times": {"relaxation_and_ground_state": ["The learned potential PET-MAD, first guess at the structure, which DFT may not use (13 atoms): 12 s on 4 vCPUs (AMD EPYC).", "r²SCAN single point, 2 runs (13 atoms): 10 s (192 k-points, light settings) and 17 s (48 k-points, spin-polarised) on 4 vCPUs (AMD EPYC).", "r²SCAN single point, 3 runs (13 atoms): from 10 s (192 k-points, spin-polarised, light settings) to 15 s (450 k-points) on 16 vCPUs (AMD EPYC), summing to 39 s.", "r²SCAN relaxation, 2 runs (13 atoms, 5 steps): 17 s (240 k-points) and 28 s (450 k-points) on 16 vCPUs (AMD EPYC).", "r²SCAN single point with band energies (13 atoms, 240 k-points, bands at 338 k-points): 18 s on 16 vCPUs (AMD EPYC).", "r²SCAN single point with density of states (13 atoms, 108 k-points, 864-point k-mesh for the density of states): 15 s on 16 vCPUs (AMD EPYC).", "r²SCAN+SOC single point with density of states (13 atoms, 108 k-points, 864-point k-mesh for the density of states): 61 s on 16 vCPUs (AMD EPYC).", "Together these used 50 vCPU-minutes."]}}